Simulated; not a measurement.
{"subject": "Diffusion of one Mo adatom at a B step (with a triangular microfacet) of Hf(0001)", "series": ["Adatoms at a B step (with a triangular microfacet) of Hf(0001), in which the adatom changes", "Mo adatoms at a B step (with a triangular microfacet) of metals' close-packed faces, in which the substrate's metal changes"], "substrate": "The cell has Hf₁₀₈ and one adatom, in 9.48 × 22.45 Å at 90°, and is 26.1 Å high. It was cut from the hcp crystal (a = 3.160 Å in PBEsol, and r²SCAN+rVV10's c/a of 1.577), with close-packed rows along x, and its lowest 54 atoms are held. The slab is the vicinal (1 0 -1 8) face, whose straight steps have no kinks and lie only four or five rows apart. The clean slab was relaxed in each semilocal method, also from one random shake, which found nothing lower by over 0.02 eV. No other reconstruction was tried, whatever the real face does.", "method": {"PBEsol": "Plane-wave PAW in the DFT code, with a cutoff of 420 eV (the middle of a smooth one), 4 × 2 k-points shifted off Γ, Gaussian smearing of 0.15 eV extrapolated to zero, and a dipole correction. Spin is collinear, with a free moment. Each site and saddle is converged to 0.03 eV/Å on DFT's own forces, and each saddle's DFT curvature along its path is negative or nearly zero, unless a doubt says otherwise. Forces had an SCF tolerance of 1e-6 eV an atom, which is looser than the default. Each energy had the default, and the program's search for lower electronic states. In a magnetic slab that search keeps the order of the slab's moments.", "r²SCAN+rVV10": "Converged in the same way at its own lattice constant (+0.8%), with a cutoff of 450 eV. Its points began at PBEsol's, and it had no search of its own for other sites or paths.", "RPBE": "Converged in the same way at its own lattice constant (+2.3%), with a cutoff of 420 eV. Its points began at PBEsol's, and it had no search of its own for other sites or paths.", "search": "The learned potential PET-MAD-S v1.6.0, corrected to this case's 114 PBEsol points, proposed the structures. From 23 unlike places it found 5 sites and traced 5 paths between sites, and 4 exchanges with one surface atom, of which DFT followed the lowest if it came within about 0.6 eV of the hops. Every energy here is DFT's, but which sites a saddle joins, and the stability of each point in other directions, rest on that corrected potential. An exchange that DFT didn't follow can still end far below the adatom's lowest site.", "left_out": "The energies have no zero-point or thermal part, and no spin–orbit coupling. The cell is neutral, and the surface has no defects but those named."}, "known_errors": ["Against 5 measured barriers along steps, r²SCAN+rVV10's median error is 35% (0.27 eV), and against 10 measured Ehrlich–Schwoebel barriers it is 0.15 eV (120% of their mean size), with 0.68 eV the worst. PBEsol's are 39% and 136%, and RPBE's 30% and 98%. Always guessing the median measured value would err by 18% and 0.05 eV (44%), so both miss our marks. It was noticed afterwards that one measured descent probably counts from a trap at the step's brink. Counted so, r²SCAN+rVV10's median error falls to 0.10 eV (85%), which still misses. Real steps have kinks, at which descent can be easier. On flat faces, mostly of metals, r²SCAN+rVV10's barriers have a median error of 26% against 87 measurements, which misses our mark of 20%.", "Against 26 measured adsorption energies of metal atoms, nearly all on metals, r²SCAN+rVV10's median error is 26% (0.53 eV; always guessing the measured median gives 15%), and it binds too strongly in 21. That misses our mark of 10%.", "A harder search from other starts, begun on another potential, was made for 7 random cases of this sort (1 slower one had not ended, and may do worse). It changed none of 27 barriers by over 0.03 eV, and 1 more had a value in only one of the searches. Rearranged structures are only met by chance, and it met one over 0.1 eV below the usual search's lowest in none of those cases.", "In 4 random cases at steps, one more layer with a finer k-mesh and more vacuum changed barriers by a mean of 0.02 eV (4% of their mean size) and at most 0.05 eV, and adsorption energies by a mean of 0.01 eV (1% or less of their mean size) and at most 0.01 eV. It changed one case's Ehrlich–Schwoebel barriers by more, from +0.09 to -0.06 eV by a hop, and from -0.07 to -0.16 by exchange. Wider terraces weren't tried. "], "meanings": "An adsorption energy is from the clean slab and the free atom, and is negative where the atom binds. The terrace's hop runs along the step, between the first and second rows behind the edge's own. A barrier for descending counts from the lowest site at the brink, or from the terrace's if the brink has none. An Ehrlich–Schwoebel barrier is the descent's saddle less that of the terrace's hop. In an exchange the adatom takes the place of an atom of the edge, and pushes it out to the step's foot. Exchange on the terrace and along the foot isn't covered, though on some (100) faces it is the terrace's easier move.", "doubts": ["Some of these results are doubtful; see the notes after them."], "energies_eV": {"barrier for hopping on the terrace": {"PBEsol": 0.219}, "barrier for hopping along the step's foot": {"PBEsol": 0.137, "r²SCAN+rVV10": 0.071, "RPBE": 0.096}, "barrier for descending by a hop": {"PBEsol": 1.047}, "Ehrlich–Schwoebel barrier, by a hop": {"PBEsol": 0.829}, "adsorption energy at the step's foot": {"PBEsol": -6.222, "r²SCAN+rVV10": -5.045, "RPBE": -4.883}, "adsorption energy in the rearranged structure": {"PBEsol": -6.52}}, "not_found": ["r²SCAN+rVV10 lacks a value where a run crashed, or ran out of time or memory.", "RPBE lacks a value where a point relaxed away to another place.", "RPBE lacks a value where a run crashed, or ran out of time or memory."], "agreement_between_methods": ["The barrier for hopping along the step's foot spans 0.066 eV among these 3 methods, or 65% of their mean size.", "The adsorption energy at the step's foot spans 1.339 eV among these 3 methods, or 25% of their mean size.", "They agree on the sign of each energy that more than one of them gives."], "sites_and_saddles_in_PBEsol": {"terrace site": {"nearest_neighbours_A": "2 Hf at 2.45, 1 Hf at 2.86", "distance_beyond_the_edge's_row_A": -5.66, "height_over_the_edge's_row_A": 1.78, "most_displaced_atom_of_the_slab": "Hf, by 0.23 Å", "adatom's_Hirshfeld_moment_muB": 0.0, "change_in_the_work_function_eV": -0.06, "atoms_around_the_adatom_A": "Mo 0.00 0.00 0.00; Hf -1.65 0.63 -1.69; Hf 1.66 0.63 -1.69; Hf 0.00 -1.98 -2.06; Hf 0.00 3.14 -0.89; Hf 0.00 1.99 -3.81"}, "saddle on the terrace": {"energy_over_the_terrace_site_eV": 0.219, "nearest_neighbours_A": "1 Hf at 2.47, 1 Hf at 2.56, 1 Hf at 2.62", "distance_beyond_the_edge's_row_A": -4.59, "height_over_the_edge's_row_A": 1.76, "most_displaced_atom_of_the_slab": "Hf, by 0.16 Å", "adatom's_Hirshfeld_moment_muB": 0.0, "change_in_the_work_function_eV": -0.06, "adatom's_rough_share_of_the_motion_along_the_path": 0.65, "atoms_around_the_adatom_A": "Mo 0.00 0.00 0.00; Hf -1.47 -0.47 -1.93; Hf 1.82 -0.44 -1.76; Hf 0.23 2.31 -1.21; Hf -2.93 2.24 -1.15; Hf 0.17 -3.14 -2.29; Hf 0.20 0.94 -3.98"}, "saddle of the descent by a hop": {"energy_over_the_terrace_site_eV": 1.047, "nearest_neighbours_A": "2 Hf at 2.33", "distance_beyond_the_edge's_row_A": 0.52, "height_over_the_edge's_row_A": 1.08, "most_displaced_atom_of_the_slab": "Hf, by 0.49 Å", "adatom's_Hirshfeld_moment_muB": 0.0, "change_in_the_work_function_eV": 0.03, "adatom's_rough_share_of_the_motion_along_the_path": 0.9, "atoms_around_the_adatom_A": "Mo 0.00 0.00 0.00; Hf 2.05 -0.12 -1.10; Hf -2.05 -0.12 -1.10; Hf 0.00 -2.40 -1.52; Hf 0.00 1.00 -2.87; Hf -1.61 -1.52 -3.83; Hf 1.60 -1.52 -3.83"}, "site at the step's foot": {"nearest_neighbours_A": "1 Hf at 2.51, 1 Hf at 2.56, 1 Hf at 2.61", "distance_beyond_the_edge's_row_A": 2.14, "height_over_the_edge's_row_A": -0.47, "most_displaced_atom_of_the_slab": "Hf, by 0.28 Å", "adatom's_Hirshfeld_moment_muB": 0.0, "change_in_the_work_function_eV": 0.04, "atoms_around_the_adatom_A": "Mo 0.00 0.00 0.00; Hf -0.73 -2.40 0.16; Hf 0.87 -0.79 -2.27; Hf -0.76 1.94 -1.57; Hf -2.23 -0.75 -1.92; Hf 2.28 -2.04 -0.02; Hf 2.31 1.74 -1.39"}, "saddle along the step's foot": {"energy_over_the_terrace_site_eV": -1.349, "nearest_neighbours_A": "1 Hf at 2.57, 1 Hf at 2.74, 2 Hf at 2.76, 1 Hf at 2.77", "distance_beyond_the_edge's_row_A": 2.34, "height_over_the_edge's_row_A": -0.4, "most_displaced_atom_of_the_slab": "Hf, by 0.14 Å", "adatom's_Hirshfeld_moment_muB": 0.0, "change_in_the_work_function_eV": 0.05, "adatom's_rough_share_of_the_motion_along_the_path": 0.68, "atoms_around_the_adatom_A": "Mo 0.00 0.00 0.00; Hf -0.02 -1.01 -2.36; Hf 1.53 -2.28 -0.10; Hf -1.56 -2.27 -0.10; Hf 1.56 1.66 -1.55; Hf -1.59 1.66 -1.55; Hf 3.18 -0.98 -2.19; Hf -3.22 -0.98 -2.20"}, "rearranged structure": {"energy_over_the_terrace_site_eV": -1.784, "nearest_neighbours_A": "1 Hf at 2.49, 1 Hf at 2.65, 1 Hf at 2.71, 1 Hf at 2.77, 1 Hf at 2.82", "distance_beyond_the_edge's_row_A": -0.37, "height_over_the_edge's_row_A": -0.21, "most_displaced_atom_of_the_slab": "Hf, by 2.08 Å, with its neighbours 1 Mo at 2.49, 1 Hf at 2.90, 1 Hf at 2.92, 1 Hf at 3.06 Å", "adatom's_Hirshfeld_moment_muB": 0.0, "change_in_the_work_function_eV": -0.04, "atoms_around_the_adatom_A": "Mo 0.00 0.00 0.00; Hf 0.48 2.35 0.68; Hf 0.44 -1.06 -2.39; Hf -1.24 -2.41 -0.15; Hf -2.72 0.34 0.38; Hf -1.23 1.80 -1.79; Hf 2.00 -2.40 -0.21; Hf 1.86 1.76 -1.84; Hf 3.15 0.28 0.26; Hf -2.67 -0.93 -2.30"}}, "clean_surface": {"work_function_eV": {"PBEsol": 4.03, "r²SCAN+rVV10": 4.02, "RPBE": 3.82}, "largest_Hirshfeld_moment_of_an_atom_muB": {"PBEsol": 0.0, "r²SCAN+rVV10": 0.84, "RPBE": 0.0}}, "free_atom": {"moment_muB": {"PBEsol": 6.0, "r²SCAN+rVV10": 6.0, "RPBE": 6.0}}, "notes_on_the_results": {"doubts": ["The search met a structure in which the atom has gone beneath the surface, or displaced or reacted with its atoms, and which is 0.30 eV lower in PBEsol. So any barriers are those of a metastable adatom, and the barrier to that structure, which wasn't calculated, may be lower.", "In PBEsol a path between sites leads down into a rearranged structure, on the corrected potential. It wasn't counted as a hop, so the atom may well sink or react before it hops, and no rates are given.", "For the site at the step's foot and saddle along the step's foot, the program warned in RPBE that it couldn't confirm the electronic state as the lowest.", "The clean slab is magnetic in r²SCAN+rVV10 (up to 0.84 μB on an atom), but not in PBEsol and RPBE. That magnetism may be an error of the functional, which its values then carry."]}, "run_times": ["r²SCAN+rVV10 relaxation of a bulk metal in the DFT code (2 atoms): 16 s on 8 vCPUs (AMD EPYC).", "r²SCAN+rVV10 relaxation of a clean slab (108 atoms): 656 s on one H100.", "PBEsol relaxation of a bulk metal in the DFT code (2 atoms): 10 s on 8 vCPUs (AMD EPYC).", "PBEsol relaxation of a clean slab, 2 runs (108 atoms): 37 to 56 s each on one H100.", "search for sites and paths on the learned potential PET-MAD-S v1.6.0 (109 atoms): 442 s on 8 vCPUs (AMD EPYC).", "single points that steer the search, in the DFT code, with no result as it ran out of memory, 9 runs: 440 to 1,548 s each on 16 vCPUs (AMD EPYC 9755, Intel Xeon 6975P-C, Intel Xeon Platinum 8488C).", "PBEsol single points that steer the search in the DFT code, 9 runs (109 atoms): 805 to 4,848 s each on 32 vCPUs (AMD EPYC 9755, Intel Xeon 6975P-C).", "search for sites and paths on the learned potential PET-MAD-S v1.6.0, corrected to the DFT points so far, 9 runs (109 atoms): 270 to 1,160 s each on 8 vCPUs (AMD EPYC, Intel Xeon).", "convergence of a site or saddle in the DFT code, with no result as it ran out of memory, 25 runs: 359 to 952 s each on 16 vCPUs (AMD EPYC 9755, Intel Xeon 6975P-C, Intel Xeon Platinum 8488C).", "PBEsol points that settle a minimum, and its search for lower states, in the DFT code, 11 runs (109 atoms): 1,926 to 10,358 s each on 32 vCPUs (AMD EPYC 9755, Intel Xeon 6975P-C).", "PBEsol points that settle a saddle, and its search for lower states, in the DFT code, 6 runs (109 atoms): 2,233 to 4,577 s each on 32 vCPUs (AMD EPYC 9755, Intel Xeon 6975P-C).", "convergence of a site or saddle in the DFT code, with no result as it ran out of memory, 6 runs: 1,554 to 11,585 s each on 32 vCPUs (AMD EPYC 9755, Intel Xeon 6975P-C).", "PBEsol single point of a clean slab, with the search for lower states, in the DFT code (108 atoms): 53 s on one H100.", "PBEsol states of a free atom in the DFT code (1 atoms): 10 s on 8 vCPUs (AMD EPYC).", "vibrations of the adatom in the DFT code, with no result as it ran out of memory, 2 runs: 986 to 1,137 s each on 16 vCPUs (AMD EPYC 9755, Intel Xeon Platinum 8488C).", "PBEsol single points for the adatom's vibrations in the DFT code, 2 runs (109 atoms): 989 to 1,466 s each on 32 vCPUs (AMD EPYC 9755, Intel Xeon 6975P-C).", "PBEsol single points for the adatom's vibrations in the DFT code, 3 runs (109 atoms): 1,457 to 3,846 s each on 16 vCPUs (Intel Xeon 6975P-C, Intel Xeon Platinum 8259CL).", "r²SCAN+rVV10 single point of a clean slab, with the search for lower states, in the DFT code (108 atoms): 179 s on one H100.", "r²SCAN+rVV10 states of a free atom in the DFT code (1 atoms): 25 s on 8 vCPUs (AMD EPYC).", "r²SCAN+rVV10 points that settle a minimum, and its search for lower states, in the DFT code (109 atoms): 10,230 s on 32 vCPUs (Intel Xeon 6975P-C).", "r²SCAN+rVV10 points that settle a saddle, and its search for lower states, in the DFT code, 2 runs (109 atoms): 9,642 to 10,337 s each on 32 vCPUs (Intel Xeon 6975P-C).", "RPBE relaxation of a bulk metal in the DFT code (2 atoms): 22 s on 8 vCPUs (AMD EPYC).", "RPBE relaxation of a clean slab, 2 runs (108 atoms): 85 to 247 s each on one H100.", "RPBE single point of a clean slab, with the search for lower states, in the DFT code (108 atoms): 235 s on one H100.", "RPBE states of a free atom in the DFT code (1 atoms): 9 s on 8 vCPUs (AMD EPYC).", "RPBE points that settle a minimum, and its search for lower states, in the DFT code, 2 runs (109 atoms): 8,094 to 9,266 s each on 32 vCPUs (AMD EPYC 9755, Intel Xeon 6975P-C).", "RPBE points that settle a saddle, and its search for lower states, in the DFT code, 3 runs (109 atoms): 5,676 to 8,973 s each on 32 vCPUs (AMD EPYC 9755, Intel Xeon 6975P-C)."]}